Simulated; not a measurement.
{"property": "adsorption energy", "adsorbate": "Si(nPr)Cl3", "adsorbate_name": "trichloro(propyl)silane", "adsorbate_formula": "C3H7Cl3Si", "surface": "bare α-MoO₃(010)", "series": ["Adsorption of Si(nPr)Cl3 on bare oxides, changing the oxide"], "definition": "The energy of the slab with one adsorbate, less those of the relaxed clean slab and the free adsorbate, so that a negative one means binding. It has no zero-point, thermal or spin–orbit term.", "method": "Plane-wave PAW DFT, with a dipole correction and Gaussian smearing of 0.01 eV, extrapolated to none. r²SCAN+rVV10 relaxed the slabs at a cutoff of 570 eV with a shifted 2×2 mesh. rev-vdW-DF2, RPBE-D3, HSE06-D3 and ωB97M-V are self-consistent single points on those structures, at 510 eV (570 for ωB97M-V). D3 is the dftd3 library's, with zero damping for RPBE and Becke–Johnson damping for HSE06. The free adsorbate is in a box, at Γ, relaxed from a conformer that the learned potential OrbMol chose. The DFT code's cutoffs are the middle of a smooth edge, and its single points have its search for lower electronic states. The slab's runs have no spin, and that with the adsorbate was tested for a magnetic state.", "slab": "The slab was cut from the bulk crystal, with one double layer of octahedra, of which the lower Mo and two in three of their O are held. Its cell has 54 O and 18 Mo, and one adsorbate on one side, which is 0.77 per nm².", "search": "The learned potential PET-MAD with D3 and another learned potential proposed poses from 240 starts and 48 further moves. DFT took a few steps in 10 trials, and went on to relax 4. The search was for the whole molecule, and didn't look for its reactions, whose products may lie much lower. Starts were put in contact, so a barrier may lie between the gas and a structure here.", "known_errors": "Against 25 measured energies of small molecules on bare MgO, TiO₂ and ZnO, r²SCAN+rVV10 passed our check. It missed them by 0.12 eV on average (20% of their mean), always binding too strongly, and changes between like cases by 0.08 eV (23%). The other methods' errors in the energies were 9% in rev-vdW-DF2, 17% in RPBE-D3, 24% in HSE06-D3 and 19% in ωB97M-V. None of those adsorbates had Cl or Si, so this case counts as unchecked. In 76 adsorptions of molecules on silicon and, less often, its oxide and nitride, mostly weak ones, the mean differences from our values corrected to CCSD(T) were 8% (0.05 eV) for r²SCAN+rVV10, 10% for rev-vdW-DF2, 12% for ωB97M-V, 15% for RPBE-D3 and 17% for HSE06-D3. In 70 random cases, two searches that were at least as thorough as this one differed by over 0.05 eV in five (by up to 1.2 eV, or about 50%), and in a sixth only one of them found a minimum with the molecule whole. So a lower structure is missed in a few per cent or more. In 25 cases, 1.3 to 2 times the area moved the energy by 0.02 eV on average (1%), and 0.19 at most. In 27 cases on nine crystalline faces, a slab half as thick again moved it by 0.01 eV on average (1%) and 0.08 at most, but on rutile TiO₂(110) the thickness moved it by up to 0.3 eV (12%).", "notes": ["The face's indices are those of the setting Pbnm. The slab is one sheet, which is too thin for a step that removes Mo."], "adsorption_energy_eV": {"r²SCAN+rVV10": -0.42, "rev-vdW-DF2": -0.34, "RPBE-D3": -0.4, "HSE06-D3": -0.52, "ωB97M-V": -0.45}, "agreement": "The 5 functionals agree on the sign. They span 0.18 eV, or 43% of r²SCAN+rVV10's value.", "in_r²SCAN+rVV10": {"geometry": {"about": "A bond here is a distance within 0.4 Å of the sum of two covalent radii, or 0.3 Å with H.", "binding": "No atom of it is within bonding distance of the surface, and it has no ordinary hydrogen bond.", "pair_that_comes_nearest_to_a_bond_ang": {"adsorbate Si to surface O": 3.2}, "height_of_its_lowest_Cl_over_the_outermost_O_ang": 1.7, "its_most_changed_bonds_free_and_adsorbed_ang": {"Si–Cl": [[2.042, 2.052], [2.04, 2.047], [2.041, 2.043]]}, "largest_move_in_the_slab_but_for_H_ang": {"O": 0.1}, "shortest_distance_to_its_periodic_images_ang": 6.58}, "parts_of_the_energy_eV": {"straining_the_slab": 0.02, "straining_the_adsorbate": 0.05, "joining_the_two_in_those_shapes": -0.49}, "rVV10's_term_within_the_whole_eV": -0.36, "bader_charges_e": {"net_on_the_adsorbate's_atoms": 0.04}, "dipole_of_the_free_adsorbate_debye": 2.16, "shift_of_the_vacuum_level_on_adsorption_eV": -0.09, "structure": {"about": "In Å, from the slab's nearest atom, with z along the outward normal.", "cell_ang": [[11.036, 0.0, 0.0], [0.0, 11.71, 0.0], [0.0, 0.0, 27.0]], "adsorbate": ["Si -0.27 1.29 2.91", "C -1.77 -2.66 3.11", "C -1.76 -1.15 2.91", "C -0.35 -0.55 3.04", "H -1.42 -2.92 4.11", "H -1.11 -3.15 2.39", "H -2.77 -3.07 2.99", "H -2.16 -0.90 1.92", "H -2.44 -0.67 3.63", "H 0.31 -0.98 2.29", "H 0.08 -0.81 4.02", "Cl 1.53 1.92 2.17", "Cl -1.76 2.05 1.72", "Cl -0.53 2.15 4.75"], "nearest_atoms_of_the_slab": ["O 0.00 0.00 0.00", "O -3.72 0.06 0.01", "O 0.00 -3.79 0.01", "O -3.68 -3.79 0.02", "O 0.03 4.09 0.03", "O -3.71 4.02 0.03", "O 3.68 0.09 0.02", "O 3.68 4.00 0.03", "O 0.00 2.00 -1.79", "O -3.68 1.99 -1.83"]}}, "orbital_levels_from_the_vacuum_eV": {"about": "A thin slab's edges differ from a thick crystal's, and may be those of either face. An empty level within 1.2 eV of the vacuum is left out.", "r²SCAN+rVV10": {"clean_slab_over_the_whole_zone": {"highest_filled": -8.9, "lowest_empty": -6.58}, "free_adsorbate": {"highest_filled": -7.87}, "clean_slab_on_the_mesh": {"highest_filled": -9.01, "lowest_empty": -6.4}, "with_the_adsorbate_on_the_mesh": {"highest_filled": -7.93, "lowest_empty": -6.31, "shares_of_those_on_the_adsorbate": [0.99, 0.0]}}, "HSE06": {"clean_slab_over_the_whole_zone": {"highest_filled": -9.62, "lowest_empty": -6.35}, "free_adsorbate": {"highest_filled": -8.51}, "clean_slab_on_the_mesh": {"highest_filled": -9.74, "lowest_empty": -6.15}, "with_the_adsorbate_on_the_mesh": {"highest_filled": -8.55, "lowest_empty": -6.08, "shares_of_those_on_the_adsorbate": [0.99, 0.0]}}}, "runs_below": "They are those on the slab with its adsorbate, and any that ran out of memory. The references' had like inputs, and are left out with their warnings. The first steps were stopped after six on purpose, which the DFT code can call a failure.", "run_times": ["relaxations with a learned potential, and not DFT (86 atoms): 42 s on one shared H100.", "search for poses with the learned potential PET-MAD-S 1.6.0 and D3 (86 atoms): 1,298 s on 16 vCPUs (AMD EPYC).", "r²SCAN+rVV10 first steps from several poses in the DFT code, 3 runs (86 atoms): 645 to 1,382 s each on 8 vCPUs (AMD EPYC, Intel Xeon).", "r²SCAN+rVV10 relaxation, 4 runs (86 atoms): 59 to 439 s each on 8 vCPUs (AMD EPYC).", "r²SCAN+rVV10 single point, 2 runs (86 atoms): 314 to 1,046 s each on 8 vCPUs (AMD EPYC, Intel Xeon).", "rev-vdW-DF2 and RPBE single points (86 atoms): 262 s on 8 vCPUs (Intel Xeon).", "run in the DFT code that needed more memory, 2 runs: 660 to 992 s each on 8 vCPUs (AMD EPYC).", "HSE06 single point (86 atoms): 1,273 s on 16 vCPUs (Intel Xeon).", "ωB97M-V single point (86 atoms): 2,731 s on 16 vCPUs (Intel Xeon)."]}